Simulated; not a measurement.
{"series": "Responses to fields and strains: ZrO2 with 12 X on cation sites, in a cell of 32 formula units, stress-free", "what_changes": "the element X", "about": "These values are gathered from the members' own records, and the series may have further members that aren't given here. A pair of members is compared in the methods that have both. The methods disagree on it if two put it in opposite orders, each by more than any stated margin, and it's otherwise too close to tell if one is within that margin. Signs are counted likewise. A percentage is null where the mean size is within the margin. Agreement between methods doesn't show that they're right.", "quantities": [{"quantity": "the tetragonal phase's mean static permittivity", "methods_and_checks": ["DFT, for one domain at 0 K, from structures that the learned potential PET-MAD proposed. Each functional has its own relaxations. Against measurements, the static permittivity of stress-free cells in r²SCAN+rVV10 had errors of −31 to +145% (8 values) in HfO2 and its alloys and −11 to +27% (6 values) in ZrO2 and its alloys."], "members": [{"member": "Ce", "note": "In r²SCAN the tetragonal cell has distorted with the cell's own period, and only 75% of the Hf and Zr that could have eight bonds keep them. That can halve its permittivity. The other methods are in a less distorted form.", "r²SCAN+rVV10": 45.4, "r²SCAN": 46.0, "PBEsol": 44.4, "LDA": 35.8, "HSE06": 45.3}, {"member": "Ti", "note": "In every method the tetragonal cell has distorted with the cell's own period, and only 60 to 65% of the Hf and Zr that could have eight bonds keep them. That can halve its permittivity.", "r²SCAN+rVV10": 43.6, "r²SCAN": 44.9, "PBEsol": 46.5, "LDA": 44.7, "HSE06": 43.6}, {"member": "Sn", "note": "In HSE06 the tetragonal cell has distorted with the cell's own period, and only 40% of the Hf and Zr that could have eight bonds keep them. That can halve its permittivity. The other methods are in a less distorted form.", "r²SCAN+rVV10": 50.9, "r²SCAN": 62.7, "PBEsol": 53.2, "LDA": 36.8, "HSE06": 41.0}, {"member": "Ge", "note": "No value in r²SCAN+rVV10. It relaxed to a structure nearer to the Pbcn phase."}], "agreement": {"margin": 0.4, "all methods": {"on_each_member's_sign": {"agree": 3, "disagree": 0}, "on_each_pair's_order": {"agree": 0, "disagree": 3}}, "r²SCAN against r²SCAN+rVV10": {"on_each_member's_sign": {"agree": 3, "disagree": 0}, "on_each_pair's_order": {"agree": 3, "disagree": 0}, "mean_difference": 4.57, "mean_absolute_difference_as_percent_of_the_mean_size": 9.8, "mean_absolute_difference_in_changes_between_members_as_percent_of_their_mean_size": 153.4}, "PBEsol against r²SCAN+rVV10": {"on_each_member's_sign": {"agree": 3, "disagree": 0}, "on_each_pair's_order": {"agree": 2, "disagree": 1}, "mean_difference": 1.4, "mean_absolute_difference_as_percent_of_the_mean_size": 4.4, "mean_absolute_difference_in_changes_between_members_as_percent_of_their_mean_size": 53.4}, "LDA against r²SCAN+rVV10": {"on_each_member's_sign": {"agree": 3, "disagree": 0}, "on_each_pair's_order": {"agree": 1, "disagree": 2}, "mean_difference": -7.53, "mean_absolute_difference_as_percent_of_the_mean_size": 17.7, "mean_absolute_difference_in_changes_between_members_as_percent_of_their_mean_size": 208.2}, "HSE06 against r²SCAN+rVV10": {"on_each_member's_sign": {"agree": 3, "disagree": 0}, "on_each_pair's_order": {"agree": 1, "disagree": 2}, "mean_difference": -3.33, "mean_absolute_difference_as_percent_of_the_mean_size": 7.1, "mean_absolute_difference_in_changes_between_members_as_percent_of_their_mean_size": 135.6}}}, {"quantity": "the monoclinic phase's mean static permittivity", "methods_and_checks": ["DFT, for one domain at 0 K, from structures that the learned potential PET-MAD proposed. Each functional has its own relaxations. Against measurements, the static permittivity of stress-free cells in r²SCAN+rVV10 had errors of −31 to +145% (8 values) in HfO2 and its alloys and −11 to +27% (6 values) in ZrO2 and its alloys."], "members": [{"member": "Ce", "note": "No value in r²SCAN+rVV10. It relaxed to a structure nearer to the tetragonal phase."}, {"member": "Ti", "r²SCAN+rVV10": 27.3, "r²SCAN": 25.7, "PBEsol": 25.9, "LDA": 24.5, "HSE06": 24.3}, {"member": "Sn", "note": "In every method the monoclinic cell lies 30 to 31% of the way from the pure phase to another monoclinic variant or the tetragonal phase, so its permittivity can be far from an undistorted one's.", "r²SCAN": 21.4, "PBEsol": 21.1, "LDA": 20.2}, {"member": "Ge", "note": "No value in r²SCAN+rVV10. It relaxed to a structure nearer to the Pbcn phase."}]}]}